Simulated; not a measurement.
{"formula": "CsCO3", "space_group": "P2_1/c", "property": "effective masses", "method": {"name": "r²SCAN without spin–orbit coupling or phonons, as the bare bands' conductivity masses, averaged over each edge's carriers at 300 K", "program": "The DFT code and BoltzTraP2 26.3.1"}, "notes": ["A carrier's mass is the harmonic mean over directions.", "The distance to the next band is the least at one k-point, among the states within 0.1 eV of the edge.", "A density-of-states mass gives the effective density of states at 300 K, and can lie under the conductivity mass where a band isn't parabolic.", "Values are capped at 50 mₑ. A heavier mass is only rough, and the interpolation's noise can make it far too light.", "Coordinates of k are in the reciprocal axes of the conventional cell.", "The remaining notes are on the crystal's structure and ground state.", "The gap in r²SCAN is typically 20 to 30% too narrow, by our tests."], "caution": "Some of these results are doubtful; see the notes after them.", "values": {"electron_mass_mₑ": 16, "electron_masses_by_direction_mₑ": {"at 4° from c": 10, "along b": 14, "at 4° from the normal to the bc plane": 41}, "electron_density_of_states_mass_mₑ": 12, "effective_density_of_conduction_states_at_300_K_per_cm3": 1.1e+21, "conduction_bottom_at": "near k = (0, 0.2, 0)", "distance_to_the_next_conduction_band_eV": 0.0, "hole_mass_mₑ": 19, "hole_masses_by_direction_mₑ": {"along b": 11, "normal to the bc plane": 16, "along c": "over 50"}, "hole_density_of_states_mass_mₑ": 21, "effective_density_of_valence_states_at_300_K_per_cm3": 2.4e+21, "valence_top_at": "Γ", "distance_to_the_next_valence_band_eV": 0.0}, "structure": {"cell": {"a": 5.334, "b": 5.989, "c": 11.178, "beta": 88.15}, "sites": [["Cs", "4e", 0.0466, 0.2157, 0.3593], ["C", "4e", 0.4523, 0.7356, 0.4], ["O", "4e", 0.2221, 0.7162, 0.3935], ["O", "4e", 0.3983, 0.1254, 0.6437], ["O", "4e", 0.4132, 0.0783, 0.0321]], "relaxed_in": "r²SCAN", "starting_structure": "a calculated one from the Alexandria database"}, "ground_state": {"method": "r²SCAN", "program": "dft", "energy_above_hull_meV_per_atom": 52, "magnetic_order": "none"}, "notes_on_the_results": {"notes": ["Holes, whose edge lies at Γ: 11.1 mₑ along b, 16.5 normal to the bc plane and 240 along c, with a harmonic mean of 19.3. Their density-of-states mass, with all bands and valleys, is 20.8 mₑ. At the edge's own wavevector, the next band lies 0.02 eV lower. Among the states within 0.1 eV of the edge, that vertical distance falls to zero.", "The remaining notes are on the crystal's structure and ground state.", "Another structure of this formula, one built by analogy with a form of RbCO₃, in space group C2/c, lies 11 meV per atom below the crystal."], "on_the_method": {"known_error": "We have no test on bands as narrow as its electrons' and holes', whose masses depend strongly on the functional, and whose real carriers often hop as small polarons."}}, "run_times": {"this_property": ["r²SCAN single point with band energies, 5 runs (20 atoms, 24 k-points): from 9 s (bands at 48 k-points) to 36 s (bands at 320 k-points) on 16 vCPUs (AMD EPYC), summing to 1.7 min.", "r²SCAN single point with band energies (20 atoms, 24 k-points, bands at 1 k-point): 9 s on 4 vCPUs (AMD EPYC).", "BoltzTraP2, band interpolation and Boltzmann transport (20 atoms, 8 bands, 366 irreducible k-points): 6 s on 4 vCPUs (AMD EPYC).", "Together these used 28 vCPU-minutes."]}}